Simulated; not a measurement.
{"formula": "Ba2IrPtZn6", "space_group": "Fm-3m", "property": "electric field gradients and quadrupole couplings", "method": {"name": "r²SCAN", "program": "dft", "known_error": "In our tests on 74 crystals, 83 quadrupole couplings of various elements lay typically 10% from the measured ones, and within 25% four times in five, though small ones can be far off."}, "notes": ["The gradients are for atoms at rest. Vzz is the tensor's principal value of largest size. A coupling is the size of eQVzz/h, for the isotope's tabulated quadrupole moment Q (Stone, IAEA, INDC(NDS)-0833, 2021).", "Spin–orbit coupling is left out, which can move the gradients at and beside Ir and Pt. In our tests it moved some heavy elements' by next to nothing, and Bi's in Bi₂Se₃ by over half."], "structure": {"cell": {"a": 9.758}, "sites": [["Ba", "8c", 0.25, 0.25, 0.25], ["Ir", "4a", 0, 0, 0], ["Pt", "4b", 0.5, 0.5, 0.5], ["Zn", "24e", 0.2486, 0, 0]], "relaxed_in": "r²SCAN", "starting_structure": "a calculated one from the Alexandria database"}, "values": {"sites": {"Ba": {"Vzz_1e21_V_per_m2": 0.0}, "Ir": {"Vzz_1e21_V_per_m2": 0.0}, "Pt": {"Vzz_1e21_V_per_m2": 0.0}, "Zn": {"Vzz_1e21_V_per_m2": -14.9, "asymmetry": 0.0, "Vzz_axis": "along ⟨100⟩ (along its bonds to Ir and Pt)", "isotope": "67Zn", "quadrupole_coupling_size_MHz": 43.9, "highest_NQR_line_MHz": 13.2}}}, "ground_state": {"method": "r²SCAN", "program": "dft", "energy_above_hull_meV_per_atom": 0, "magnetic_order": "none"}, "notes_on_the_results": {"notes": ["Among the atoms of Zn, Vzz lies along 3 different directions."]}, "run_times": {"this_property": ["r²SCAN single point with electric field gradients (10 atoms, 12×12×12 k-mesh): 10 s on 16 vCPUs (AMD EPYC).", "r²SCAN single point with electric field gradients (10 atoms, 9×9×9 k-mesh): 16 s on 4 vCPUs (AMD EPYC).", "Together these used 3.7 vCPU-minutes."]}}